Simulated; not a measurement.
{"formula": "YbS", "space_group": "Fm-3m", "property": "the elastic constants, and the bulk, shear and Young's moduli, in HSE06+D3", "method": {"name": "small strains in HSE06, starting from the crystal as relaxed in HSE06+D3", "program": "dft", "run_in": "HSE06+D3", "as_run": ["The DFT code strained the relaxed crystal in HSE06+D3. Its stresses aren't corrected for its coarse k-mesh, since r²SCAN may not hold this insulator's state."], "in_general": "The crystal is relaxed in HSE06, with D3 dispersion if its ground state is in HSE06+D3 or has layers, chains or molecules, and strained slightly along each independent direction, in its magnetic order. Each cell's atoms are relaxed on a coarse k-mesh, and r²SCAN's change of stress on a fine one corrects for that, except in magnetic, correlated or nearly gapless insulators. The moduli are Hill's means at 0 K. The DFT code relaxes the crystal and each strained cell's atoms, and gives the stresses. Our own scripts combine them and fit the constants."}, "notes": ["The DFT code strained the relaxed crystal in HSE06+D3. Its stresses aren't corrected for its coarse k-mesh, since r²SCAN may not hold this insulator's state."], "structure": {"cell": {"a": 5.593}, "sites": [["Yb", "4a", 0, 0, 0], ["S", "4b", 0.5, 0.5, 0.5]], "relaxed_in": "HSE06+D3", "starting_structure": "a measured one from the Crystallography Open Database"}, "values": {"bulk_modulus_in_HSE06+D3_in_GPa": 65, "shear_modulus_in_HSE06+D3_in_GPa": 51, "Young's_modulus_in_HSE06+D3_in_GPa": 121}, "notes_on_the_results": {"notes": ["Elastic constants in GPa (atoms relaxed under strains of about 1%): C₁₁ = 173, C₁₂ = 10.3, C₄₄ = 37.0.", "A polycrystal, by Hill's mean: bulk modulus 64.6 GPa, shear modulus 51.1 GPa, Young's modulus 121 GPa, Poisson's ratio 0.19."]}, "run_times": {"this_calculation": ["HSE06+D3 relaxation in a fixed cell for the elastic constants, 3 runs (2 atoms, 1,024 k-points, 1 step): 36 s to 2.0 min each on 16 vCPUs, summing to 3.7 min."]}}